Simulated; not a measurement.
{"formula": "Rh2InGe", "space_group": "Pmmn", "property": "plasma frequency and Fermi velocity", "method": {"name": "r²SCAN", "program": "The DFT code and BoltzTraP2 26.3.1", "known_error": "In our tests on 28 metals, its plasma frequencies missed the measured ones by 13% in the median and were mostly too high, most of all in the magnets Fe and FeSn, at 1.7 and 2.6 times the measured."}, "notes": ["BoltzTraP2 interpolated the bands from 252 irreducible k-points. The sums over the Fermi surface are at 300 K, without spin–orbit coupling. The plasma frequency is Drude's, unscreened. All electrons are taken to have one mean free path λ, which isn't calculated. Correlations that make electrons heavier are left out."], "structure": {"origin_choice": 2, "cell": {"a": 3.633, "b": 5.794, "c": 6.527}, "sites": [["Rh", "4e", 0.25, 0.5041, 0.1992], ["In", "2a", 0.25, 0.25, 0.5596], ["Ge", "2b", 0.25, 0.75, 0.89]], "relaxed_in": "r²SCAN", "starting_structure": "a calculated one from the Alexandria database"}, "values": {"plasma_frequency_eV": 4.74, "rms_fermi_velocity_1e5_m_per_s": 6.47, "resistivity_times_mean_free_path_1e-16_ohm_m2": 15.2, "lowest_plasma_frequency_eV": 3.73, "highest_plasma_frequency_eV": 5.18, "resistivity_times_mean_free_path_along_best_axis_1e-16_ohm_m2": 12.0, "resistivity_times_mean_free_path_along_worst_axis_1e-16_ohm_m2": 24.5}, "ground_state": {"method": "r²SCAN", "program": "dft", "energy_above_hull_meV_per_atom": 41, "magnetic_order": "none"}, "notes_on_the_results": {"notes": ["The plasma frequency is 5.18 eV along a, 5.16 along c and 3.73 along b, with a root mean square of 4.74. On their own k-mesh, these sums have 0.35 states per eV and atom at the Fermi level.", "The resistivity times λ is 12.0 × 10⁻¹⁶ Ω m² along a, 13.7 along c and 24.5 along b, with a harmonic mean of 15.2."]}, "run_times": {"this_property": ["r²SCAN single point with band energies (8 atoms, 320 k-points, bands at 105 k-points): 19 s on 4 vCPUs (AMD EPYC).", "r²SCAN single point with band energies, 2 runs (8 atoms, 320 k-points): 10 s (bands at 252 k-points) and 13 s (bands at 320 k-points) on 16 vCPUs (AMD EPYC).", "BoltzTraP2, band interpolation and Boltzmann transport, 2 runs (8 atoms, 5 bands): 6 s (105 irreducible k-points) and 6 s (252 irreducible k-points) on 4 vCPUs (Intel Xeon).", "Together these used 8.2 vCPU-minutes."]}}